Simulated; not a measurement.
{"formula": "SnSeS", "space_group": "Pmn2_1", "property": "Mössbauer parameters", "of": {"nucleus": "119Sn"}, "method": {"name": "r²SCAN+rVV10", "program": "dft", "known_error": "In our tests its isomer shifts missed 27 measured ones by 0.12 mm/s on average, and its splittings were typically a quarter off, and too large for tin(II)."}, "notes": ["The parameters are for atoms at rest. Velocities are for the γ ray of 23.87 keV. The splitting has the sign of eQVzz, for the excited level's tabulated quadrupole moment Q of −132 mb (Stone, IAEA, INDC(NDS)-0833, 2021). A site's number counts its element's sites in the structure's order.", "The isomer shift is against CaSnO₃ or SnO₂, from the density at the nucleus by a straight line that is fitted to the measured shifts of 27 sites. How well it ranks similar crystals hasn't been tested.", "Spin–orbit coupling is left out, which can move the gradients at and beside Sn. In our tests it moved some heavy elements' by next to nothing, and Bi's in Bi₂Se₃ by over half.", "Where the asymmetry is near 1, the signs and Vzz's axis say little."], "caution": "The crystal's structure or ground state is in some doubt; see the notes after the results.", "structure": {"cell": {"a": 3.745, "b": 6.474, "c": 12.302}, "sites": [["Sn", "2a", 0, 0.0895, 0], ["Sn", "2a", 0, 0.4105, 0.4983], ["Se", "2a", 0, 0.0753, 0.3692], ["Se", "2a", 0, 0.7428, 0.6299], ["S", "2a", 0, 0.4205, 0.8821], ["S", "2a", 0, 0.7558, 0.1158]], "relaxed_in": "r²SCAN+rVV10", "starting_structure": "a calculated one from the Open Quantum Materials Database"}, "values": {"sites": {"Sn1": {"isomer_shift_mm_per_s": 1.26, "quadrupole_splitting_mm_per_s": -0.12, "Vzz_1e21_V_per_m2": 1.47, "asymmetry": 0.37, "Vzz_axis": "towards a neighbouring S"}, "Sn2": {"isomer_shift_mm_per_s": 1.2, "quadrupole_splitting_mm_per_s": 0.2, "Vzz_1e21_V_per_m2": -2.22, "asymmetry": 0.81, "Vzz_axis": "towards a neighbouring Se"}}, "mean_isomer_shift_mm_per_s": 1.23}, "ground_state": {"method": "r²SCAN+rVV10", "program": "dft", "energy_above_hull_meV_per_atom": 8, "magnetic_order": "none"}, "notes_on_the_results": {"notes": ["By Löwdin's projections, Sn1's valence shell holds 1.22 s and 2.06 p electrons, of which the p orbital along the axis of Vzz holds 0.67 electrons, and the two across it 0.70 each on average; Sn2's valence shell holds 1.21 s and 2.02 p electrons, of which the p orbital along the axis of Vzz holds 0.70 electrons, and the two across it 0.66 each on average. These counts move charge from anions to cations, so they compare only between sites with like neighbours, and to about 0.03 electron. In our tests an imbalance of under 0.2 electron followed the gradient poorly. In a few test crystals an s electron was worth about +3.6 mm/s of shift, and a p electron −0.4.", "The remaining notes are on the crystal's structure and ground state.", "The crystal's relaxation moved far from the starting structure.", "At its size, the gap in r²SCAN+rVV10 is typically 20 to 40% too narrow, by our tests, and can be under half the real one."]}, "run_times": {"this_property": ["r²SCAN+rVV10 single point with electric field gradients (12 atoms, 150 k-points): 37 s on 4 vCPUs (Intel Xeon).", "r²SCAN+rVV10 single point (12 atoms, 150 k-points): 57 s on 4 vCPUs (Intel Xeon).", "Together these used 6.3 vCPU-minutes."]}}